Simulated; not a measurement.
{"formula": "La2Ni12P5", "space_group": "P2_1/m", "property": "relaxed structure and formation energy", "method": {"name": "r²SCAN", "program": "dft", "known_error": "On compounds other than oxides and halides in our tests, it missed measured formation enthalpies by 0.06 eV per atom and volumes by 1.6% on average. Its competing phases and elements may have used any of our builds. Put on one zero, their energies agreed within 0.13 meV per atom in nine of ten, but about one magnetic run in fifty ended in another state."}, "notes": ["A learned potential took the relaxation's first steps, and DFT finished it. No distortion of lower symmetry was looked for, except any that an order of spins or orbitals brings, so the crystal may be unstable against one.", "The hull is built from a list of measured and predicted phases of these elements, in the same method. Most of those were relaxed by a learned potential and then loosely by DFT, which in a few left the potential's cell as it was.", "In our tests the cohesive energies of 22 transition metals missed by 0.4 eV per atom on average, and a compound carries its elements' errors in proportion.", "The states at the Fermi level are averaged over about 0.1 eV.", "A label such as La1 counts that element's sites, in the structure's order.", "The formation energy is relative to double hcp La, ferromagnetic fcc Ni and black P (measured enthalpies usually start from red P or else from white P, which lies higher).", "Our list of phases has no other structure of this formula, so none was compared."], "structure": {"cell": {"a": 10.892, "b": 3.663, "c": 13.077, "beta": 107.88}, "sites": [["La", "2e", 0.2216, 0.25, 0.184], ["La", "2e", 0.2514, 0.25, 0.6874], ["Ni", "2e", 0.2015, 0.25, 0.4174], ["Ni", "2e", 0.2144, 0.25, 0.9396], ["Ni", "2e", 0.4275, 0.25, 0.5131], ["Ni", "2e", 0.4345, 0.25, 0.9492], ["Ni", "2e", 0.5078, 0.25, 0.1589], ["Ni", "2e", 0.5132, 0.25, 0.3504], ["Ni", "2e", 0.6524, 0.25, 0.6342], ["Ni", "2e", 0.6544, 0.25, 0.9378], ["Ni", "2e", 0.9042, 0.25, 0.1942], ["Ni", "2e", 0.9188, 0.25, 0.5097], ["Ni", "2e", 0.9225, 0.25, 0.0099], ["Ni", "2e", 0.9424, 0.25, 0.704], ["P", "2e", 0.0099, 0.25, 0.8795], ["P", "2e", 0.5465, 0.25, 0.7589], ["P", "2e", 0.6884, 0.25, 0.1104], ["P", "2e", 0.7008, 0.25, 0.4859], ["P", "2e", 0.9934, 0.25, 0.3715]], "relaxed_in": "r²SCAN", "before_relaxation": {"source": "a calculated one from the Materials Project", "space_group": "P2_1/m", "cell": {"a": 10.867, "b": 3.666, "c": 13.071, "beta": 107.86}, "sites": [["La", "2e", 0.221, 0.25, 0.1834], ["La", "2e", 0.2519, 0.25, 0.6876], ["Ni", "2e", 0.2019, 0.25, 0.418], ["Ni", "2e", 0.2143, 0.25, 0.9387], ["Ni", "2e", 0.428, 0.25, 0.5137], ["Ni", "2e", 0.4351, 0.25, 0.9488], ["Ni", "2e", 0.5068, 0.25, 0.1587], ["Ni", "2e", 0.5115, 0.25, 0.3502], ["Ni", "2e", 0.6543, 0.25, 0.6346], ["Ni", "2e", 0.6553, 0.25, 0.9383], ["Ni", "2e", 0.9048, 0.25, 0.1949], ["Ni", "2e", 0.919, 0.25, 0.5099], ["Ni", "2e", 0.9224, 0.25, 0.0102], ["Ni", "2e", 0.9407, 0.25, 0.7038], ["P", "2e", 0.0094, 0.25, 0.8793], ["P", "2e", 0.5478, 0.25, 0.7592], ["P", "2e", 0.6883, 0.25, 0.1109], ["P", "2e", 0.7002, 0.25, 0.4852], ["P", "2e", 0.9936, 0.25, 0.3716]]}}, "values": {"formation_energy_eV_per_atom": -0.715, "energy_above_hull_meV_per_atom": 0, "cohesive_energy_eV_per_atom": 4.96, "band_gap_eV": 0.0, "states_at_fermi_level_per_eV_per_atom": 0.67, "unenhanced_sommerfeld_coefficient_mJ_per_K2_per_mol_of_atoms": 1.59, "density_g_per_cm3": 7.6, "volume_Å3_per_atom": 13.07, "magnetic_order": "none", "dimensions_of_bonding": 3, "is_polar": false, "nearest_neighbours_Å": {"Ni–P": 2.12, "La–Ni": 2.98, "La–P": 3.02}, "neighbours": {"La1": "14 Ni at 2.98 to 3.50 Å, 4 P at 3.02 Å and 2 La at 3.66 Å [2 more P at 3.94 to 3.99 Å]", "La2": "7 P at 3.06 to 3.13 Å, 14 Ni at 3.20 to 3.65 Å and 2 La at 3.66 Å", "Ni1 and Ni2": "3 P at 2.12 to 2.31 Å, 7 Ni at 2.36 to 2.65 Å and 2 La at 3.13 to 3.44 Å", "Ni3 and Ni4": "2 P at 2.26 to 2.31 Å, 9 Ni at 2.36 to 2.71 Å and 1 La at 3.39 to 3.40 Å [more P from 2.92 Å]", "Ni5, Ni6 and Ni11": "3 P at 2.19 to 2.31 Å, 6 Ni at 2.48 to 2.78 Å and 3 La at 3.13 to 3.35 Å", "Ni7": "2 P at 2.16 and 2.27 Å, 7 Ni at 2.48 to 2.65 Å and 2 La at 2.98 Å", "Ni8": "2 P at 2.17 and 2.27 Å, 8 Ni at 2.44 to 2.78 Å and 2 La at 3.01 Å", "Ni9 and Ni10": "4 P at 2.20 to 2.40 Å, 5 Ni at 2.47 to 2.61 Å and 2 La at 3.20 to 3.24 Å [NiP₄ tetrahedron, angles 99 to 124°]", "Ni12": "3 P (1 at 2.18 and 2 at 2.29 Å), 5 Ni (1 at 2.47, 2 at 2.56 and 2 at 2.61 Å) and 3 La (2 at 3.21 and 1 at 3.44 Å) [1 more Ni at 3.01 Å]", "P1, P3, P4 and P5": "7 Ni at 2.12 to 2.40 Å and 2 La at 3.02 to 3.13 Å", "P2": "6 Ni (2 at 2.27 and 4 at 2.29 Å) and 3 La (2 at 3.02 and 1 at 3.06 Å)"}, "lowest_mixture_of_other_formulas": [{"formula": "LaNi5P3", "space_group": "Cmcm", "share_of_atoms": 0.711, "formation_energy_eV_per_atom": -0.864, "structure_is_from": "the Materials Project"}, {"formula": "Ni", "share_of_atoms": 0.21}, {"formula": "LaNiP", "space_group": "P6_3/mmc", "share_of_atoms": 0.079, "formation_energy_eV_per_atom": -1.277}], "energy_above_that_mixture_meV_per_atom": 0}, "notes_on_the_results": {"notes": ["Through its 4 P, La1 shares edges with 2 La and 4 Ni, and corners with 2 La (La–P–La 143°) and 18 Ni. Through its 7 P, La2 shares faces with 2 La, edges with 14 Ni, and corners with 2 La and 20 Ni. Through its 2 to 4 P, each Ni shares edges with 0 to 3 La and 0 to 5 Ni, and corners with 2 to 5 La and 10 to 14 Ni (Ni–P–Ni 66 to 150°).", "The relaxed crystal is itself among the listed phases, one from the Materials Project, and the Materials Project or the COD lists a sample in its space group.", "No lower state came from starting with parallel or opposed spins."]}, "run_times": {"relaxation_and_ground_state": ["The learned potential PET-OMat, first guess at the structure, which DFT may not use (38 atoms): 24 s on 4 vCPUs (Intel Xeon).", "r²SCAN single point, 16 runs: from 19 s (38 atoms, 72 k-points, light settings) to 87 s (76 atoms, 36 k-points, spin-polarised, light settings) on 16 vCPUs (AMD EPYC), summing to 13 min.", "r²SCAN relaxation (38 atoms, 84 k-points, 5 steps): 42 s on 16 vCPUs (AMD EPYC).", "r²SCAN single point with band energies (38 atoms, 84 k-points, bands at 162 k-points): 90 s on 16 vCPUs (AMD EPYC).", "Together these used 4.0 vCPU-hours."]}}